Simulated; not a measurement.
{"property": "capture of carriers at a defect's level", "host": "wurtzite GaN", "formula": "GaN", "space_group": "P6_3mc", "defect": "Be on a site of Ga next to a vacancy of Ga", "symbol": "Be_Ga–v_Ga", "level": "(0/-1)", "series": ["Capture at the levels of Be_Ga–v_Ga in wurtzite GaN", "Capture at the (0/-1) level of Be_Ga in wurtzite GaN, alone and with a neighbouring defect", "Capture at the (0/-1) level of v_Ga in wurtzite GaN, alone and with a neighbouring defect"], "method": "Every value is calculated by DFT, and not measured, in our plane-wave PAW DFT code. Each is under its method's name: the screened hybrid HSE06; DD-r²SCAN, which is r²SCAN with a share of 1/ε∞ = 0.184 of unscreened exact exchange; the middle-range hybrid HISS; or plain r²SCAN, whose gap is too narrow. The cell has 156 sites, on r²SCAN's lattice, with one mean-value k-point and smooth cutoffs centred on 480 eV (HSE06 and HISS) and 510 eV (DD-r²SCAN and r²SCAN). Each charge's start came from a search of many sites, shapes and spins in r²SCAN and HSE06, on an earlier build. HSE06 relaxed those starts. To find two states that a downhill path joins, one charge's structure is then given the other charge and relaxed. Each method relaxed both states at those spins, and followed each along the line through the minima, with closed shells kept unpolarised. Lower electronic states were searched for at both minima's structures, and not at the other points. The points take a looser SCF tolerance than the default, which moved a test's energy by under 0.2 meV. Where the carrier leaves its orbital on the defect, the difference of the two curves is extended as a straight line. Levels have Kumagai and Oba's correction (Phys. Rev. B 89, 195205), and count from that method's own band edges. The ions beyond the cell are added, as a second vibration that a point charge displaces, to the relaxation energies, Huang–Rhys factors, light, barriers and cross-sections. Cross-sections follow Alkauskas, Yan and Van de Walle (Phys. Rev. B 90, 075202), on each method's anharmonic curves. All take HSE06's electron–phonon coupling with the bands within 26 meV of the edge, uncorrected for the cell's charge, and a point charge's Sommerfeld factor at HSE06's harmonic mean mass. That analysis is by our own code. There is no spin–orbit coupling, dispersion term, vibrational entropy or narrowing of the gap by vibrations.", "lab_check": {"result": "This kind missed most of the marks that were set before it was compared with measurements. Only its levels passed. The figures are HSE06's, mostly for Si, Ge and GaN, and no gate oxide or silicon nitride was checked.", "levels": "Passed in HSE06 and DD-r²SCAN, and missed in the other two. 55 of 57 were found, and missed by 0.13 eV on average (10% of the gap), and by up to 0.67. DD-r²SCAN's missed by 0.13, HISS's by 0.18 and r²SCAN's by 0.28. Differences within a host missed by 0.14 eV, which is 90% of their mean size, though those over 0.2 eV had the right sign in 93% of pairs. The only three in oxides (Ga₂O₃ and ZnO) were all about 0.4 eV too shallow (34 to 71% of their depth). HSE06's gaps of GaN and AlN are 8% too narrow, and the other hybrids' 5 to 16% too wide. Oxides' gaps may be further off.", "relaxation_energies": "Missed. 20 were too large by 0.17 eV on average (53% of the measured mean), as an offset and not a factor, and the other hybrids' were larger still. In GaN about 0.07 eV of that comes from how the measured ones are defined. Changes within a host were good to 28%, and those over 0.1 eV had the right sign in 96% of pairs. Ten phonon energies were 37% too low, largely as they leave out the ions beyond the cell.", "light": "Missed. All 16 energies were too low, by 0.45 eV on average (17%; DD-r²SCAN's missed by 12% and HISS's by 11%) and by up to 1.3 in ZnO, though changes over 0.2 eV within a host all had the right sign. Ten widths in GaN were within 11% on average, but their order was unreliable.", "cross_sections": "Missed badly. 30 of 44 got a value. The 16 that release under three times their relaxation energy were off by a median factor of 10, and by up to 10⁵. The other 14 were off by a median factor of about 6,000, and by up to 10¹⁰ or more, nearly all too low, as were all 7 at attractive centres.", "barriers": "Missed. The cross-sections' own had a value for only 11, which missed by 0.02 eV on average, or as much as their size. Of the 16 classical barriers on the curves, 8 were under 0.1 eV, and the rest were 0.12 to 2.3 eV. So a high barrier or a small cross-section here doesn't show that the real capture is slow."}, "known_error": "A random sample, of 69 levels of 25 defects, was repeated in HSE06 in a cell about twice as large, at one k-point. In gaps over 2 eV the levels moved by 0.3% of the gap on average, the relaxation energies by 1.5% of their mean and the barriers by 5% of theirs. In narrower gaps those were 1.3%, 7% and 27%, the last mostly in a few cases. Cross-sections typically moved under twofold, but at worst by over 10⁵ (in Ge). By the later, fuller set of those repeats, about one in nine distances between the minima, and one in seven Huang–Rhys factors, moved by 10% or more. Searching 26 crossings in all coordinates changed their barriers by about 20% of their mean, and lowered 5 by over 0.1 eV. In a small cell, VASP's HSE06 repeated 172 sums of the two relaxation energies to 0.3% of their mean in the wider gaps, and to 0.5% in the narrower. In one more it ended in another electronic state, and was 55% higher. A barrier that rests on an extended curve is rough. Searching 61 defects again, with three times the random moves, found a lower state at 7 of their 183 stable charges (4%).", "definitions": "Q is the mass-weighted distance along the straight line from the higher charge's minimum (x = 0) to the lower's (x = 1). A charge's relaxation energy is its energy at the other's structure above its own minimum. Its phonon energy is from the cell's curvature along Q about that minimum, and its Huang–Rhys factor counts the phonons in its relaxation. A barrier on the curves is the least classical energy at which the two states meet, with the carrier at its band's edge. Tunnelling or a crossing off the line can make a real activation energy far lower, and a repulsive centre's field adds to it. Marcus's is (released − λ)²/4λ, for the mean relaxation energy λ, where the two are within twofold. A capture is inverted if it releases more than the final charge's relaxation energy. Light's energies are vertical ones, between the level and that band's edge. They're given where they lie in the gap and both charges keep the carrier on the defect, and don't show that it glows. A width is at half height, for a Gaussian. It takes one vibration along the line for all those in the cell, and so is narrower than they would give wherever soft and stiff ones both take part. A cross-section is for direct capture by many phonons alone, into one final structure, and is the coefficient over √(3kT/m), with the density-of-states mass. It leaves out capture through excited or hydrogen-like states, other vibrations, Auger capture and light, so a real one can be far larger. The carrier is taken to be in its band, though many oxides trap holes by themselves. A host's atom between the sites, with an empty site beside it, has sometimes just swung aside by about 1 Å, with its bonds whole. A small v is a vacancy.", "notes_with_values_in_HSE06_unless_they_name_another_method": ["Some of these results are doubtful; see the notes after them."], "band_gap_eV": {"HSE06": 3.21, "DD-r²SCAN": 3.69, "HISS": 4.06, "r²SCAN": 2.36}, "level_above_valence_band_eV": {"HSE06": 1.05, "DD-r²SCAN": 1.36, "HISS": 1.57, "r²SCAN": 0.43}, "distance_between_the_minima_u½Å": {"HSE06": 1.85, "DD-r²SCAN": 1.89, "HISS": 1.96, "r²SCAN": 1.33}, "longest_move_of_an_atom_Å": {"HSE06": 0.19, "DD-r²SCAN": 0.18, "HISS": 0.17, "r²SCAN": 0.11}, "part_of_each_relaxation_energy_from_ions_beyond_the_cell_eV": 0.14, "states": [{"charge": 0, "net_spin_μB": 2, "structure_in_HSE06": "One Be lies on a 4-fold site of Ga, with 4 N at 1.77 to 1.82 Å. A 4-fold site of Ga is empty, 3.25 Å from the Be.", "relaxation_energy_eV": {"HSE06": 0.57, "DD-r²SCAN": 0.62, "HISS": 0.72, "r²SCAN": 0.33}, "phonon_energy_meV": {"HSE06": 33, "DD-r²SCAN": 34, "HISS": 35, "r²SCAN": 30}, "Huang_Rhys_factor": {"HSE06": 15.0, "DD-r²SCAN": 16.0, "HISS": 18.0, "r²SCAN": 7.8}}, {"charge": -1, "net_spin_μB": 3, "structure_in_HSE06": "One Be lies on a 4-fold site of Ga, with 4 N at 1.76 to 1.82 Å. A 4-fold site of Ga is empty, 3.25 Å from the Be.", "relaxation_energy_eV": {"HISS": 0.68, "r²SCAN": 0.33}, "phonon_energy_meV": {"HSE06": 30, "DD-r²SCAN": 32, "HISS": 36, "r²SCAN": 30}, "Huang_Rhys_factor": {"HSE06": 11.0, "DD-r²SCAN": 12.0, "HISS": 16.0, "r²SCAN": 7.7}}], "electron_capture": {"reaction": "Be_Ga–v_Ga(0) + e⁻ → Be_Ga–v_Ga(-1)", "centre": "neutral", "energy_released_eV": {"HSE06": 2.16, "DD-r²SCAN": 2.33, "HISS": 2.49, "r²SCAN": 1.94}, "barrier_rests_on_an_extended_curve_in": "HSE06, DD-r²SCAN and HISS", "barrier_on_the_curves_eV": {"HSE06": "0.9 to 2.0, by whether the extension is straight or follows the carrier's eigenvalue, whose 0.9 is usually the nearer", "DD-r²SCAN": "1.1 to 1.8, by whether the extension is straight or follows the carrier's eigenvalue, whose 1.1 is usually the nearer"}, "Marcus's_barrier_eV": {"HSE06": 1.4, "DD-r²SCAN": 1.42, "HISS": 1.14, "r²SCAN": 1.97}, "emitted_light_eV": {"HSE06": 1.74, "DD-r²SCAN": 1.84, "HISS": 1.81, "r²SCAN": 1.61}, "its_width_at_0_K_eV": {"r²SCAN": 0.32}, "absorbed_light_that_frees_the_carrier_eV": {"HSE06": 2.73, "DD-r²SCAN": 2.95, "HISS": 3.21, "r²SCAN": 2.27}, "no_cross_section": "No usable electron–phonon coupling was obtained."}, "hole_capture": {"reaction": "Be_Ga–v_Ga(-1) + h⁺ → Be_Ga–v_Ga(0)", "centre": "attractive", "energy_released_eV": {"HSE06": 1.05, "DD-r²SCAN": 1.36, "HISS": 1.57, "r²SCAN": 0.43}, "barrier_rests_on_an_extended_curve_in": "HSE06, DD-r²SCAN, HISS and r²SCAN", "barrier_on_the_curves_eV": {"r²SCAN": 0.01}, "Marcus's_barrier_eV": {"HSE06": 0.15, "DD-r²SCAN": 0.29, "HISS": 0.27, "r²SCAN": 0.01}, "emitted_light_eV": {"HSE06": 0.49, "DD-r²SCAN": 0.74, "HISS": 0.85, "r²SCAN": 0.1}, "its_width_at_0_K_eV": {"HSE06": 0.39, "DD-r²SCAN": 0.4, "HISS": 0.43}, "absorbed_light_that_frees_the_carrier_eV": {"HSE06": 1.48, "DD-r²SCAN": 1.85, "HISS": 2.25, "r²SCAN": 0.75}, "no_cross_section": "No usable electron–phonon coupling was obtained."}, "agreement_between_methods": {"the_level_lies": {"in the gap's lower half": "HSE06, DD-r²SCAN, HISS and r²SCAN"}, "the_lower_barrier_on_the_curves_is": {"the hole's": "HISS and r²SCAN"}, "the_electron's_capture_is": {"inverted": "HSE06, DD-r²SCAN, HISS and r²SCAN"}, "the_hole's_capture_is": {"inverted": "HSE06, DD-r²SCAN, HISS and r²SCAN"}, "range_of_λ_among_the_hybrids_as_percent_of_its_mean": 35}, "atoms_in_HSE06": {"orbital_that_takes_the_carrier": "By Löwdin's projections at x = 0.5 and one k-point, which can make like atoms differ, it has 78% on N6 (mostly p), and 3% on the half of the atoms that is furthest from the defect.", "bonds_and_near_distances_that_change_most_Å_from_0_to_-1": ["N7–N6 3.589 → 3.427", "N5–N6 3.603 → 3.446", "N1–N6 3.764 → 3.621", "Ga1–N6 1.948 → 1.887", "N6–Ga3 1.936 → 1.877", "N6–Ga2 1.937 → 1.879", "Ga2–N10 1.946 → 1.980", "Ga1–N9 1.938 → 1.970", "Ga1–N8 1.940 → 1.972"], "shortest_distances_between_a_vacancy's_neighbours_Å": ["N–N 3.59 → 3.43 (3.18 in the perfect crystal)", "N–N 3.60 → 3.45 (3.18 in the perfect crystal)", "N–N 3.59 → 3.58 (3.18 in the perfect crystal)", "N–N 3.61 → 3.60 (3.18 in the perfect crystal)", "N–N 3.63 → 3.62 (3.18 in the perfect crystal)", "N–N 3.76 → 3.62 (3.18 in the perfect crystal)"], "columns": "atom | place at x = 0, in Å from the defect's middle | move to x = 1, in Å | moments at x = 0 and 1, in μB | Bader charges likewise", "nearest_atoms": ["Be1 | -0.80 -1.41 0.01 | 0.00 0.00 0.00 | 0.02 0.02 | 1.72 1.72", "N1 | -1.01 0.20 -0.68 | 0.00 0.00 0.00 | 0.77 0.76 | -1.32 -1.33", "N2 | 0.69 -2.22 -0.61 | 0.00 0.00 0.00 | 0.00 0.00 | -1.79 -1.80", "N3 | -2.30 -2.23 -0.61 | 0.00 0.00 0.00 | 0.05 0.04 | -1.77 -1.78", "N4 | -0.79 -1.36 1.83 | 0.00 0.00 0.00 | 0.00 0.00 | -1.79 -1.79", "N5 | 2.61 0.38 -0.73 | -0.01 0.01 0.00 | 0.77 0.74 | -1.21 -1.23", "N6 | 0.81 3.50 -0.73 | 0.00 -0.17 0.07 | -0.75 0.15 | -1.22 -1.60", "N7 | 0.80 1.42 2.20 | 0.00 0.00 -0.01 | 0.76 0.73 | -1.22 -1.25", "Ga1 | 0.80 3.25 -2.66 | 0.00 -0.01 0.12 | -0.03 0.01 | 1.70 1.68", "Ga2 | -0.84 4.19 0.01 | 0.09 -0.05 -0.03 | -0.02 0.01 | 1.69 1.69", "Ga3 | 2.45 4.20 0.02 | -0.08 -0.05 -0.03 | -0.02 0.01 | 1.69 1.69", "N8 | 2.40 4.17 -3.26 | -0.01 -0.01 0.01 | -0.01 0.00 | -1.69 -1.69", "N9 | -0.80 4.17 -3.26 | 0.01 -0.01 0.01 | -0.01 0.00 | -1.69 -1.69", "N10 | -0.80 6.02 -0.65 | -0.01 0.00 0.01 | -0.04 0.01 | -1.68 -1.69", "N11 | 2.40 6.02 -0.65 | 0.01 0.00 0.01 | -0.04 0.01 | -1.68 -1.69"]}, "curves_in_HSE06": {"columns": "x | Q in u½Å | the cell's energy in eV above its own minimum, of Be_Ga–v_Ga(0) | of Be_Ga–v_Ga(-1). Brackets mark a point that the curve leaves out, as one charge's electrons are changing their state there or before it, and a dash one that wasn't obtained.", "points": ["-2.48 | -4.58 | 2.588 | (3.426)", "-1.81 | -3.34 | 1.393 | (2.123)", "-1.18 | -2.17 | 0.598 | (1.216)", "-0.57 | -1.05 | 0.141 | (0.625)", "0.00 | 0.00 | 0.000 | (0.284)", "0.25 | 0.46 | 0.027 | 0.174", "0.50 | 0.92 | 0.107 | 0.084", "0.75 | 1.38 | 0.239 | 0.022", "1.00 | 1.85 | 0.422 | 0.000", "1.64 | 3.02 | (1.067) | 0.161", "2.22 | 4.09 | (1.526) | 0.610", "2.83 | 5.22 | – | 1.402", "3.47 | 6.41 | – | 2.599"]}, "host_crystal": {"primitive_cell_Å": ["3.1839 0.0000 0.0000", "-1.5920 2.7574 0.0000", "0.0000 0.0000 5.1846"], "supercell_matrix": [[3, -1, 1], [-2, -3, 2], [1, -2, -2]], "nearest_image_Å": 12.6, "means_over_directions_in_r²SCAN": {"optical_permittivity": 5.43, "static_permittivity": 9.95, "mean_longitudinal_optical_phonon_meV": 91}, "masses_of_one_band_and_valley_in_HSE06": {"electron": {"density_of_states": 0.2, "harmonic_mean": 0.2}, "hole": {"density_of_states": 1.4, "harmonic_mean": 0.51}}}, "notes_on_the_results": {"notes_with_values_in_HSE06_unless_they_name_another_method": ["The search for starts, in HSE06 or r²SCAN, met a state a little under its own lowest Be_Ga–v_Ga(0), at this charge or another, in which the host had rearranged further or another defect had formed. That state wasn't taken as a start.", "Be_Ga–v_Ga(0) has opposed moments, and may be a broken-symmetry stand-in for its true spin state.", "In the search for starts Be_Ga–v_Ga(-1) had another spin within 0.1 eV, so its spin is undecided.", "One carrier changes the net spin by only 1 μB, so no single capture joins the two charges' lowest states.", "In HSE06, DD-r²SCAN and HISS Be_Ga–v_Ga(-1) changes its electronic state on the way to the conduction band, probably as its remaining hole hops to the carrier's atom. Its curve is extended from before that change.", "In HISS the curves leave out one or more points at or between the minima, from where the energy or slope breaks from their trend, so barriers beyond that are less sure."]}, "run_times": ["HSE06 relaxation and search for lower electronic states in our DFT code, 3 runs (155 atoms): 22 to 28 s each on one H100.", "HSE06 in our DFT code: both charges' relaxations, the points of both curves, and the searches for lower electronic states (155 atoms): 205 s on one H100.", "HSE06 relaxation of the perfect supercell, and band edges in the primitive cell, in our DFT code (156 atoms): 19 s on one H200.", "HSE06 electron–phonon couplings with the band edges in our DFT code (155 atoms): 157 s on one H100.", "DD-r²SCAN in our DFT code: both charges' relaxations, the points of both curves, and the searches for lower electronic states (155 atoms): 326 s on one H100.", "DD-r²SCAN relaxation of the perfect supercell, and band edges in the primitive cell, in our DFT code (156 atoms): 17 s on one H200.", "HISS in our DFT code: both charges' relaxations, the points of both curves, and the searches for lower electronic states (155 atoms): 273 s on one H100.", "HISS relaxation of the perfect supercell, and band edges in the primitive cell, in our DFT code (156 atoms): 28 s on one H200.", "r²SCAN in our DFT code: both charges' relaxations, the points of both curves, and the searches for lower electronic states (155 atoms): 1,087 s on 32 vCPUs (AMD EPYC 9755).", "r²SCAN relaxation of the perfect supercell, and band edges in the primitive cell, in our DFT code (156 atoms): 12 s on one H200."]}